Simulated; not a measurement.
{"formula": "HgCd2Se2S", "space_group": "Cmc2_1", "property": "Seebeck coefficient against doping and temperature", "of": {"carriers": "holes"}, "method": {"name": "Boltzmann equation at a constant relaxation time, on r²SCAN's bands with spin–orbit coupling and without rVV10", "program": "The DFT code and BoltzTraP2 26.3.1", "known_error": "In our tests on 18 doped crystals with gaps under 1 eV in r²SCAN, it missed 76 measured coefficients by 24 μV/K in the median, and nine in ten by under 100."}, "notes": ["BoltzTraP2 interpolated the bands from 124 k-points that symmetry leaves distinct, and misses further points near the edges by about 1 meV.", "Each mass is that of one parabolic band with as many holes and the same conductivity or Seebeck coefficient. Those are of the holes alone, and count the undoped crystal's own among them.", "The values without an axis are for grains of all orientations side by side.", "While one sign of carrier conducts, the coefficient depends on how the relaxation time changes with energy, and not on its length. The second set of values has scattering in proportion to the density of states, which in doped crystals missed measurements by more, nearly always falling short, and sometimes had the wrong sign.", "Doping only moves the Fermi level in the static crystal's bands, which is crude at 10²¹ per cm³. Phonon drag and polarons are left out, and whether the crystal can be so doped or so heated isn't calculated.", "The remaining notes are on the crystal's structure and ground state.", "Without spin–orbit coupling, a narrow gap in r²SCAN+rVV10 of a compound of Sb, Te, Hg or Tl can be too wide as well as too narrow."], "caution": "Some of these results are doubtful; see the notes after them.", "structure": {"cell": {"a": 12.792, "b": 7.381, "c": 6.971}, "sites": [["Hg", "4a", 0, 0.1589, 0], ["Cd", "8b", 0.162, 0.328, 0.4823], ["Se", "8b", 0.166, 0.3331, 0.8616], ["S", "4a", 0, 0.1644, 0.3664]], "relaxed_in": "r²SCAN+rVV10", "starting_structure": "a calculated one from the Alexandria database"}, "values": {"net_doping_per_cm3": [1e+18, 1e+19, 1e+20, 1e+21], "seebeck_coefficient_microvolt_per_K": {"300 K": [510, 316, 145, 58], "600 K": [612, 426, 239, 105], "900 K": [-2, 474, 303, 140]}, "seebeck_coefficient_with_scattering_by_density_of_states_microvolt_per_K": {"300 K": [413, 228, 92, 28], "600 K": [148, 337, 164, 56], "900 K": [-401, -124, 210, 81]}, "seebeck_coefficient_by_axis_microvolt_per_K": {"a": {"300 K": [514, 320, 146, 58], "600 K": [615, 429, 241, 106], "900 K": [12, 476, 304, 140]}, "b": {"300 K": [493, 302, 139, 56], "600 K": [605, 418, 233, 102], "900 K": [15, 468, 297, 136]}, "c": {"300 K": [529, 332, 150, 60], "600 K": [619, 434, 245, 108], "900 K": [-32, 478, 309, 144]}}, "conductivity_over_relaxation_time_1e18_per_ohm_m_s": {"300 K": [0.028, 0.28, 2.6, 22], "600 K": [0.025, 0.25, 2.5, 23], "900 K": [0.067, 0.24, 2.4, 22]}, "conductivity_over_relaxation_time_by_axis_1e18_per_ohm_m_s": {"a": {"300 K": [0.027, 0.26, 2.5, 22], "600 K": [0.025, 0.25, 2.4, 23], "900 K": [0.064, 0.24, 2.3, 22]}, "b": {"300 K": [0.034, 0.33, 2.9, 23], "600 K": [0.028, 0.28, 2.6, 23], "900 K": [0.068, 0.26, 2.5, 23]}, "c": {"300 K": [0.024, 0.24, 2.4, 22], "600 K": [0.024, 0.23, 2.3, 22], "900 K": [0.069, 0.23, 2.3, 22]}}, "undoped_seebeck_coefficient_microvolt_per_K": {"600 K": -455, "900 K": -298}, "undoped_seebeck_coefficient_with_scattering_by_density_of_states_microvolt_per_K": {"600 K": -511, "900 K": -328}, "undoped_seebeck_coefficient_by_axis_microvolt_per_K": {"a": {"600 K": -450, "900 K": -293}, "b": {"600 K": -442, "900 K": -291}, "c": {"600 K": -470, "900 K": -308}}, "undoped_conductivity_over_relaxation_time_1e18_per_ohm_m_s": {"600 K": 0.0079, "900 K": 0.11}, "undoped_conductivity_over_relaxation_time_by_axis_1e18_per_ohm_m_s": {"a": {"600 K": 0.0075, "900 K": 0.11}, "b": {"600 K": 0.0079, "900 K": 0.11}, "c": {"600 K": 0.0084, "900 K": 0.12}}, "undoped_carriers_of_each_sign_per_cm3": {"600 K": 2.6e+16, "900 K": 4.2e+17}, "fermi_level_below_the_valence_band_top_eV": {"300 K": [-0.08, -0.02, 0.06, 0.25], "600 K": [-0.23, -0.11, 0.02, 0.24], "900 K": [-0.4, -0.23, -0.04, 0.21]}, "conductivity_mass_in_electron_masses": {"300 K": [1.0, 1.0, 1.1, 1.3], "600 K": [1.1, 1.1, 1.1, 1.2], "900 K": [1.2, 1.2, 1.2, 1.3]}, "seebeck_mass_in_electron_masses": {"300 K": [1.1, 1.2, 1.3, 2.0], "600 K": [1.4, 1.4, 1.4, 1.9], "900 K": [1.6, 1.6, 1.6, 1.8]}, "highest_power_factor_over_relaxation_time_1e10_W_per_m_K2_s": {"300 K": 7.5, "600 K": 25, "900 K": 44}, "doping_at_that_power_factor_per_cm3": {"300 K": 1e+21, "600 K": 1e+21, "900 K": 1e+21}, "seebeck_coefficient_at_that_power_factor_microvolt_per_K": {"300 K": 58, "600 K": 105, "900 K": 140}, "with_a_coefficient_of_at_least_100_microvolt_per_K": {"highest_power_factor_over_relaxation_time_1e10_W_per_m_K2_s": {"300 K": 5.6}, "doping_at_that_power_factor_per_cm3": {"300 K": 2e+20}, "seebeck_coefficient_at_that_power_factor_microvolt_per_K": {"300 K": 119}}, "gap_of_these_bands_eV": 0.64}, "ground_state": {"method": "r²SCAN+rVV10", "program": "dft", "energy_above_hull_meV_per_atom": 29, "magnetic_order": "none"}, "notes_on_the_results": {"notes": ["The undoped crystal's own electrons and holes change the coefficient by 10 μV/K or more up to 10¹⁸ per cm³ at 600 K and up to 10¹⁹ at 900 K, and the second set's often at heavier doping and lower temperature too. Those values, of which some even have their sign reversed, hang on the gap, and on giving electrons and holes the same relaxation time. r²SCAN usually makes a gap too narrow. HSE06 gives these bands a gap of 1.11 eV.", "The bands have a gap of 0.64 eV, against a gap of 0.70 eV without spin–orbit coupling.", "Within 0.3 eV of their top, the valence bands have maxima at Γ (one valley), at Γ (one valley, 0.03 eV lower) and at Γ (one valley, 0.22 eV lower).", "The undoped values hang on the gap, and the coefficient above all on the assumption that electrons and holes have the same relaxation time. At 600 K they hold only for a perfect crystal, since a real one's defects can outnumber so few carriers. At 300 K the gap is too wide for the sums to give them.", "The highest power factor is sought among the dopings of 10¹⁷ to 10²¹ per cm³ that give the coefficient the carriers' own sign, and leave the Fermi level within 0.5 eV of the gap. At 300, 600 and 900 K it is still rising at one of those limits. At 300 K its coefficient is under 100 μV/K in size, so the carriers' own conduction of heat would leave a poor thermoelectric."]}, "run_times": {"this_property": ["r²SCAN single point, 2 runs (12 atoms): 11 s (36 k-points) and 65 s (120 k-points) on 4 vCPUs.", "r²SCAN single point with band energies (12 atoms, 72 k-points, bands at 84 k-points): 24 s on 16 vCPUs (AMD EPYC).", "r²SCAN single point with band energies (12 atoms, 72 k-points, bands at 4 k-points): 42 s on 4 vCPUs (Intel Xeon).", "r²SCAN+SOC single point with band energies, 4 runs (12 atoms, 72 k-points): from 37 s (bands at 25 k-points) to 59 s (bands at 62 k-points) on 16 vCPUs (AMD EPYC), summing to 3.0 min.", "BoltzTraP2, band interpolation and Boltzmann transport (12 atoms, 14 bands, 124 irreducible k-points): 8 s on 4 vCPUs (AMD EPYC).", "BoltzTraP2, band interpolation and search for valleys (12 atoms, 14 bands, 124 irreducible k-points): 8 s on 4 vCPUs (AMD EPYC).", "Together these used 63 vCPU-minutes."]}}